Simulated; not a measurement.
{"formula": "BaLa2TeO7", "space_group": "P2_1/c", "property": "electric field gradients and quadrupole couplings", "method": {"name": "r²SCAN", "program": "dft", "known_error": "In our tests on 74 crystals, 83 quadrupole couplings of various elements lay typically 10% from the measured ones, and within 25% four times in five, though small ones can be far off."}, "notes": ["The gradients are for atoms at rest. Vzz is the tensor's principal value of largest size. A coupling is the size of eQVzz/h, for the isotope's tabulated quadrupole moment Q (Stone, IAEA, INDC(NDS)-0833, 2021). A site's number counts its element's sites in the structure's order.", "Spin–orbit coupling is left out, which can move the gradients at and beside Te. In our tests it moved some heavy elements' by next to nothing, and Bi's in Bi₂Se₃ by over half.", "The remaining notes are on the crystal's structure and ground state.", "The gap in r²SCAN is typically 20 to 30% too narrow, by our tests."], "caution": "Some of these results are doubtful; see the notes after them.", "structure": {"cell": {"a": 8.933, "b": 5.83, "c": 12.974, "beta": 105.3}, "sites": [["Ba", "4e", 0.0155, 0.0175, 0.3644], ["La", "4e", 0.302, 0.5117, 0.4186], ["La", "4e", 0.4346, 0.0103, 0.631], ["Te", "4e", 0.2185, 0.0212, 0.1628], ["O", "4e", 0.0019, 0.014, 0.1556], ["O", "4e", 0.1935, 0.2428, 0.0469], ["O", "4e", 0.2043, 0.737, 0.5658], ["O", "4e", 0.2433, 0.2171, 0.758], ["O", "4e", 0.2609, 0.6791, 0.7864], ["O", "4e", 0.4403, 0.0339, 0.1782], ["O", "4e", 0.4949, 0.2364, 0.4931]], "relaxed_in": "r²SCAN", "starting_structure": "a guess, made by putting other elements into another crystal's structure, and relaxing or resizing it with learned potentials"}, "values": {"sites": {"Ba": {"Vzz_1e21_V_per_m2": -9.35, "asymmetry": 0.67, "isotope": "137Ba", "quadrupole_coupling_size_MHz": 53.3, "highest_NQR_line_MHz": 28.6}, "La1": {"Vzz_1e21_V_per_m2": -6.84, "asymmetry": 0.85, "Vzz_axis": "at 51° to its shortest bond (to O)", "isotope": "139La", "quadrupole_coupling_size_MHz": 34.1, "highest_NQR_line_MHz": 6.74}, "La2": {"Vzz_1e21_V_per_m2": -12.6, "asymmetry": 0.55, "Vzz_axis": "at 37° to its shortest bond (to O)", "isotope": "139La", "quadrupole_coupling_size_MHz": 62.7, "highest_NQR_line_MHz": 13.0}, "Te": {"Vzz_1e21_V_per_m2": -3.42, "asymmetry": 0.21}, "O1": {"Vzz_1e21_V_per_m2": 11.5, "asymmetry": 0.18, "isotope": "17O", "quadrupole_coupling_size_MHz": 7.15, "highest_NQR_line_MHz": 2.13}, "O2": {"Vzz_1e21_V_per_m2": 10.4, "asymmetry": 0.12, "isotope": "17O", "quadrupole_coupling_size_MHz": 6.44, "highest_NQR_line_MHz": 1.93}, "O3": {"Vzz_1e21_V_per_m2": 11.0, "asymmetry": 0.17, "isotope": "17O", "quadrupole_coupling_size_MHz": 6.81, "highest_NQR_line_MHz": 2.03}, "O4": {"Vzz_1e21_V_per_m2": 9.21, "asymmetry": 0.12, "isotope": "17O", "quadrupole_coupling_size_MHz": 5.7, "highest_NQR_line_MHz": 1.7}, "O5": {"Vzz_1e21_V_per_m2": 9.6, "asymmetry": 0.1, "isotope": "17O", "quadrupole_coupling_size_MHz": 5.94, "highest_NQR_line_MHz": 1.78}, "O6": {"Vzz_1e21_V_per_m2": 10.0, "asymmetry": 0.13, "isotope": "17O", "quadrupole_coupling_size_MHz": 6.19, "highest_NQR_line_MHz": 1.85}, "O7": {"Vzz_1e21_V_per_m2": 1.45, "asymmetry": 0.52, "isotope": "17O", "quadrupole_coupling_size_MHz": 0.897, "highest_NQR_line_MHz": 0.257}}}, "ground_state": {"method": "r²SCAN", "program": "dft", "energy_above_hull_meV_per_atom": 0, "magnetic_order": "none"}, "notes_on_the_results": {"notes": ["Where the asymmetry is near 1, Vzz's sign and axis say little."]}, "run_times": {"this_property": ["r²SCAN single point with electric field gradients (44 atoms, 72 k-points): 31 s on 16 vCPUs (AMD EPYC)."]}}